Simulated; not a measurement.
{"material": "amorphous C₇₄H₂₆ at 2.023 g/cm³", "nominal_atomic_percent": {"C": 74.0, "H": 26.0}, "how_its_cells_were_made": "Learned potentials (NEPs) cooled 6 melts of about 123 atoms (starting temperature 4000 K) at 35 to 140 K/ps, at the stated density. Of several coolings of each, the amorphous one of lowest energy was annealed by the learned potential PET-MAD. The amorphous ones were 5 from NEP89. VASP, in r²SCAN+rVV10 without spin, then relaxed each glass's atoms at 0 K. Springs hindered gas molecules from forming while it was hot. The density is an input. So fast a quench leaves far more dangling bonds than a real film has, and the composition may really crystallise or unmix.", "remarks": ["Some of these results are doubtful; see the notes after them."], "cell": "Number 1 of 5. One cell's values scatter about the glass's.", "atoms_in_the_cell": {"C": 91, "H": 32}, "structure": {"method": "A learned potential's quench, last relaxed in r²SCAN+rVV10 by our DFT code.", "cubic_cell_side_angstrom": 9.739, "positions_angstrom": {"C": [[3.21, 2.81, 8.04], [6.07, 0.79, 1.41], [5.65, 2.73, 7.6], [9.12, 0.39, 6.14], [0.97, 8.62, 3.66], [1.79, 4.42, 6.85], [3.45, 0.14, 3.01], [5.94, 7.73, 4.9], [7.68, 6.1, 2.12], [5.36, 6.23, 3.19], [5.32, 2.7, 4.66], [7.64, 2.25, 8.88], [6.01, 2.19, 1.54], [8.53, 3.81, 0.76], [5.86, 8.5, 6.06], [3.23, 3.13, 3.69], [9.4, 0.31, 0.17], [1.34, 7.13, 3.58], [1.56, 6.98, 0.24], [4.63, 8.6, 6.7], [6.22, 6.65, 9.54], [6.78, 0.56, 7.39], [7.82, 4.82, 0.02], [4.76, 6.48, 0.15], [5.02, 4.74, 3.37], [0.94, 2.28, 7.45], [3.76, 6.94, 5.15], [6.0, 1.6, 6.77], [3.98, 2.39, 4.55], [0.24, 7.66, 0.21], [2.67, 8.0, 0.17], [6.8, 6.74, 3.06], [0.4, 1.91, 1.91], [1.72, 9.27, 4.76], [1.96, 3.24, 7.6], [4.91, 6.95, 4.42], [7.51, 0.91, 8.5], [7.0, 9.17, 6.5], [3.31, 1.26, 5.19], [2.94, 5.1, 0.93], [4.29, 5.17, 0.38], [1.45, 6.32, 4.82], [8.86, 1.7, 5.96], [6.03, 1.69, 5.41], [5.84, 3.85, 4.06], [8.56, 5.22, 2.67], [1.74, 5.65, 0.29], [6.45, 4.41, 9.16], [2.25, 0.69, 8.79], [9.13, 4.04, 6.67], [1.18, 0.96, 7.83], [0.43, 9.63, 7.05], [5.16, 8.74, 0.02], [2.82, 0.29, 4.36], [7.59, 6.19, 0.61], [5.04, 2.71, 0.69], [4.1, 7.71, 0.11], [2.74, 4.83, 2.21], [3.61, 7.84, 6.22], [7.79, 4.64, 6.36], [0.61, 9.01, 0.2], [5.12, 0.38, 0.47], [1.49, 8.96, 6.18], [0.36, 5.91, 5.56], [9.07, 4.06, 2.01], [0.51, 4.89, 6.5], [8.58, 2.57, 0.18], [8.21, 8.44, 4.47], [6.35, 8.1, 9.45], [9.49, 2.69, 6.73], [9.21, 8.88, 3.47], [8.23, 9.69, 9.26], [2.91, 5.02, 6.29], [7.75, 8.41, 9.48], [6.31, 5.69, 8.31], [3.3, 1.63, 8.87], [3.72, 4.28, 3.11], [4.42, 1.56, 0.03], [8.56, 7.35, 0.18], [6.63, 3.13, 8.45], [7.41, 5.88, 7.24], [7.11, 7.61, 4.09], [5.18, 4.13, 0.28], [8.15, 9.13, 5.68], [2.01, 9.23, 9.65], [0.1, 3.06, 2.62], [9.48, 1.62, 0.7], [2.7, 5.95, 5.26], [2.3, 8.11, 6.8], [4.35, 3.43, 7.46], [4.18, 4.51, 6.62]], "H": [[4.5, 0.39, 3.08], [1.05, 1.17, 2.35], [8.71, 5.26, 3.74], [5.35, 5.74, 7.81], [8.96, 8.42, 2.51], [8.11, 2.01, 5.24], [4.77, 6.61, 2.34], [4.49, 9.27, 7.53], [2.06, 7.74, 7.78], [8.32, 6.32, 7.66], [8.45, 4.93, 8.87], [0.61, 6.68, 2.9], [5.03, 4.9, 6.08], [1.38, 9.03, 2.73], [0.9, 4.98, 0.13], [1.72, 4.85, 2.58], [2.22, 2.83, 3.47], [3.05, 0.79, 2.22], [0.43, 3.2, 3.64], [6.75, 0.13, 1.93], [6.5, 0.9, 4.84], [3.04, 1.29, 6.24], [3.39, 8.85, 2.65], [9.09, 0.22, 3.34], [6.89, 4.07, 4.16], [0.02, 8.83, 7.68], [9.13, 6.31, 5.33], [6.68, 2.78, 2.14], [7.02, 6.63, 6.57], [7.02, 3.9, 6.35], [2.31, 7.08, 3.07], [7.82, 5.04, 5.35]]}}, "density": {"method": "It's an input.", "g_per_cm3": 2.02}, "pressure": {"method": "The static pressure at that density, in r²SCAN+rVV10 by our DFT code.", "known_error": "It was within 1.5 GPa of VASP's in 19 films. It depends on the quench, and isn't a prediction of a deposited film's stress.", "gpa": 6.7}, "thermal_conductivity": {"method": "Calculated by the harmonic theory of Allen and Feldman, in r²SCAN+rVV10 without spin, by our plane-wave PAW DFT code. That relaxed the cell's atoms again at its volume, to 0.003 eV/Å, and found its force constants by perturbation theory, at 500 eV and the k-point (¼, ¼, ¼). They were interpolated to 4×4×4 wavevectors. The long-ranged forces of the Born charges are left out in this cell, where the filled and empty levels at that k-point, which may be a defect's, lie within 0.5 eV, and the levels there are smeared by 0.05 eV. A mode's diffusivity sums its couplings to the others by the heat flux, and we gave that sum's delta function a Gaussian's standard deviation of 2.6 meV, which is four spacings of the lower half of the modes. The modes have Bose–Einstein statistics, and the structure is frozen at every temperature. Anharmonicity, the long free paths of sound waves, any electrons' heat and a film's interfaces are left out.", "known_error": "It failed its check, and can read far too low. For 17 films of silicon nitride, silicon and carbon at room temperature, it gave a median 0.7 of the measured value, and 0.4 to 1.0 for eight in ten. It told them apart no better than one constant does. Hydrogenated silicon came out at a third of the measured value, and a bulk diamond-like carbon at under a tenth. Three carbon films read 0.8 to 1.5 at room temperature, and 0.4 to 0.9 at 100 K.", "at_300_k_w_per_m_k": 1.22, "along_x_y_and_z_at_300_k_w_per_m_k": [1.39, 1.6, 0.686], "by_temperature_w_per_m_k": {"100 K": 0.361, "150 K": 0.608, "200 K": 0.84, "250 K": 1.05, "300 K": 1.22, "400 K": 1.49, "500 K": 1.68, "600 K": 1.8}}, "notes_on_the_results": {"remarks": ["1 of the 6 melts ended with crystallites or stacked layers, and is left out."]}, "run_times": ["r²SCAN+rVV10 relaxation, perturbation theory and Allen–Feldman sums in our DFT code (123 atoms): 450 s on 16 vCPUs (AMD EPYC)."]}